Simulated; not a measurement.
{"material": "amorphous Zr₀.₈Sc₀.₂O₁.₉ on GaN", "family": "amorphous insulators on GaN and silicon carbide", "design": {"channel": "GaN", "host": "Zr", "guest": "Sc", "share": 0.2, "nitrogen": 0}, "what": "one periodic stack of amorphous Zr₀.₈Sc₀.₂O₁.₉ and GaN(0001), with two interfaces", "formula": "Ga120Sc8Zr32H18N120O85", "method": "Quenched from the melt with the learned potential PET-MAD, and partly relaxed in r²SCAN with the channel's inner planes held. The barriers use this stack's line-up, HSE06 edges for the channel, and dielectric-dependent PBE0 edges for the vibrating glass. The channel is two mirrored halves, whose backs are capped with hydrogen and face each other across a gap.", "check_against_measurements": {"summary": "Barriers for holes were compared with 18 photoemission values from three groups, mostly of simple oxides on GaN. A change of insulator within one group's values was 0.63 eV off, against 1.03 eV for predicting no change, but among the metal oxides alone it was hardly better than predicting no change. Barriers for electrons failed the same check (1.6 eV off, no better than no change), and oxynitrides, the interface's own dipole and the other properties are unchecked.", "properties": {"barrier for holes": {"bar": "missed, with an error in a change of 0.63 eV, where 0.5 was allowed and predicting no change gives 1.03", "least_change_taken_as_resolved": "0.65 eV"}}, "failed": {"barrier for electrons": "an error in a change of 1.63 eV, against a bar of 0.50 and 1.60 for predicting no change"}}, "known_limit": "Against 12 measured cases on GaN and SiC, ten of this method's conduction edges were within about 0.8 eV, as often high as low. MgO's was about 3 eV too low, and that of an oxide of Al and Ti 1.5 eV too high. So a change in the barrier for electrons between insulators was no better than predicting none.", "caveats": ["By our own rule, a cell is partly crystallised if its cations' strongest Bragg peak is over half a perfect crystal's. Glassy ones have 0.15 to 0.4 of it, and some lie between.", "The hybrid's gaps of these glasses can miss those of real films by about 2 eV either way. Silica's is 9.9 eV against a measured 8.9 (Afanas'ev and Stesmans, 2000), and MgO's barriers on GaN are 2.3 eV for holes and 0.1 for electrons, against a measured 1.2 and 2.8 (Supardan and colleagues, 2019)."], "against_photoemission": "This very pair wasn't compared. In the check's ZrO₂ on GaN, the insulator's conduction edge over the channel's valence edge is 0.32 eV below one group's measured value, and the barrier for holes is 0.75 eV above one group's measured value. This design may miss by another amount.", "quench_ps": 13.8, "partly_crystallised": false, "strongest_bragg_peak_of_the_cations": 0.396, "barriers_ev": {"electrons": 1.435, "holes": 1.133}, "r2scan_gap_at_one_k_point_ev": 2.332, "largest_force_left_ev_angstrom": 0.092, "structure_from_learned_potential": {"lattice_angstrom": [[9.567, 5.524, 0.0], [-9.567, 5.524, 0.0], [0.0, 0.0, 45.53]], "sites_fractional": [["Ga", 0.006, 0.4938, 0.6187], ["Ga", 0.167, 0.8237, 0.6143], ["Ga", 0.0066, 0.9938, 0.6181], ["Ga", 0.178, 0.335, 0.6173], ["Ga", 0.3401, 0.666, 0.6167], ["Ga", 0.338, 0.1643, 0.6169], ["Ga", 0.5075, 0.4988, 0.6152], ["Ga", 0.6752, 0.8343, 0.6171], ["Ga", 0.5069, 0.9961, 0.612], ["Ga", 0.6696, 0.3295, 0.6136], ["Ga", 0.8333, 0.6582, 0.6183], ["Ga", 0.8446, 0.1655, 0.6164], ["N", 0.1708, 0.6586, 0.6019], ["N", 0.3353, 0.9956, 0.6021], ["N", 0.1699, 0.1637, 0.6033], ["N", 0.3412, 0.5007, 0.6023], ["N", 0.5067, 0.828, 0.6012], ["N", 0.5022, 0.3301, 0.6014], ["N", 0.6737, 0.6664, 0.6026], ["N", 0.8429, 0.9992, 0.6024], ["N", 0.676, 0.1651, 0.6014], ["N", 0.8401, 0.4971, 0.6029], ["N", 0.9998, 0.8256, 0.6029], ["N", 0.009, 0.331, 0.6024], ["Ga", 0.1669, 0.6645, 0.5593], ["Ga", 0.3329, 0.9998, 0.559], ["Ga", 0.1663, 0.1662, 0.56], ["Ga", 0.3339, 0.5, 0.5594], ["Ga", 0.5008, 0.8313, 0.5588], ["Ga", 0.4996, 0.3328, 0.5588], ["Ga", 0.6681, 0.6672, 0.5596], ["Ga", 0.8348, 0.0001, 0.5597], ["Ga", 0.6689, 0.1669, 0.5586], ["Ga", 0.8355, 0.5008, 0.5597], ["Ga", 0.999, 0.8323, 0.5597], ["Ga", 0.0013, 0.3333, 0.5597], ["N", 0.0, 0.5, 0.5451], ["N", 0.1667, 0.8333, 0.5451], ["N", 0.0, 0.0, 0.5451], ["N", 0.1667, 0.3333, 0.5451], ["N", 0.3333, 0.6667, 0.5451], ["N", 0.3333, 0.1667, 0.5451], ["N", 0.5, 0.5, 0.5451], ["N", 0.6667, 0.8333, 0.5451], ["N", 0.5, 0.0, 0.5451], ["N", 0.6667, 0.3333, 0.5451], ["N", 0.8333, 0.6667, 0.5451], ["N", 0.8333, 0.1667, 0.5451], ["Ga", 0.0, 0.5, 0.5022], ["Ga", 0.1667, 0.8333, 0.5022], ["Ga", 0.0, 0.0, 0.5022], ["Ga", 0.1667, 0.3333, 0.5022], ["Ga", 0.3333, 0.6667, 0.5022], ["Ga", 0.3333, 0.1667, 0.5022], ["Ga", 0.5, 0.5, 0.5022], ["Ga", 0.6667, 0.8333, 0.5022], ["Ga", 0.5, 0.0, 0.5022], ["Ga", 0.6667, 0.3333, 0.5022], ["Ga", 0.8333, 0.6667, 0.5022], ["Ga", 0.8333, 0.1667, 0.5022], ["N", 0.1667, 0.6667, 0.4881], ["N", 0.3333, 1.0, 0.4881], ["N", 0.1667, 0.1667, 0.4881], ["N", 0.3333, 0.5, 0.4881], ["N", 0.5, 0.8333, 0.4881], ["N", 0.5, 0.3333, 0.4881], ["N", 0.6667, 0.6667, 0.4881], ["N", 0.8333, 1.0, 0.4881], ["N", 0.6667, 0.1667, 0.4881], ["N", 0.8333, 0.5, 0.4881], ["N", 0.0, 0.8333, 0.4881], ["N", 1.0, 0.3333, 0.4881], ["Ga", 0.1667, 0.6667, 0.4451], ["Ga", 0.3333, 1.0, 0.4451], ["Ga", 0.1667, 0.1667, 0.4451], ["Ga", 0.3333, 0.5, 0.4451], ["Ga", 0.5, 0.8333, 0.4451], ["Ga", 0.5, 0.3333, 0.4451], ["Ga", 0.6667, 0.6667, 0.4451], ["Ga", 0.8333, 1.0, 0.4451], ["Ga", 0.6667, 0.1667, 0.4451], ["Ga", 0.8333, 0.5, 0.4451], ["Ga", 0.0, 0.8333, 0.4451], ["Ga", 1.0, 0.3333, 0.4451], ["N", 0.0, 0.5, 0.4311], ["N", 0.1667, 0.8333, 0.4311], ["N", 0.0, 0.0, 0.4311], ["N", 0.1667, 0.3333, 0.4311], ["N", 0.3333, 0.6667, 0.4311], ["N", 0.3333, 0.1667, 0.4311], ["N", 0.5, 0.5, 0.4311], ["N", 0.6667, 0.8333, 0.4311], ["N", 0.5, 0.0, 0.4311], ["N", 0.6667, 0.3333, 0.4311], ["N", 0.8333, 0.6667, 0.4311], ["N", 0.8333, 0.1667, 0.4311], ["Ga", 0.0, 0.5, 0.3881], ["Ga", 0.1667, 0.8333, 0.3881], ["Ga", 0.0, 0.0, 0.3881], ["Ga", 0.1667, 0.3333, 0.3881], ["Ga", 0.3333, 0.6667, 0.3881], ["Ga", 0.3333, 0.1667, 0.3881], ["Ga", 0.5, 0.5, 0.3881], ["Ga", 0.6667, 0.8333, 0.3881], ["Ga", 0.5, 0.0, 0.3881], ["Ga", 0.6667, 0.3333, 0.3881], ["Ga", 0.8333, 0.6667, 0.3881], ["Ga", 0.8333, 0.1667, 0.3881], ["N", 0.1667, 0.6667, 0.374], ["N", 0.3333, 1.0, 0.374], ["N", 0.1667, 0.1667, 0.374], ["N", 0.3333, 0.5, 0.374], ["N", 0.5, 0.8333, 0.374], ["N", 0.5, 0.3333, 0.374], ["N", 0.6667, 0.6667, 0.374], ["N", 0.8333, 1.0, 0.374], ["N", 0.6667, 0.1667, 0.374], ["N", 0.8333, 0.5, 0.374], ["N", 0.0, 0.8333, 0.374], ["N", 1.0, 0.3333, 0.374], ["H", 0.3333, 1.0, 0.3516], ["H", 0.1667, 0.1667, 0.3516], ["H", 0.3333, 0.5, 0.3516], ["H", 0.5, 0.8333, 0.3516], ["H", 0.6667, 0.6667, 0.3516], ["H", 0.6667, 0.1667, 0.3516], ["H", 0.8333, 0.5, 0.3516], ["H", 0.0, 0.8333, 0.3516], ["H", 1.0, 0.3333, 0.3516], ["Ga", 0.9928, 0.4982, 0.0001], ["Ga", 0.1607, 0.8338, 0.0006], ["Ga", 0.9971, 0.0023, 0.0008], ["Ga", 0.1655, 0.3394, 0.9984], ["Ga", 0.3293, 0.6683, 0.9993], ["Ga", 0.3242, 0.1642, 0.0014], ["Ga", 0.494, 0.4979, 0.0019], ["Ga", 0.6621, 0.8339, 0.001], ["Ga", 0.4956, 0.0065, 0.9993], ["Ga", 0.662, 0.3338, 0.9996], ["Ga", 0.8239, 0.6662, 0.9991], ["Ga", 0.8299, 0.1679, 0.0017], ["N", 0.1605, 0.6656, 0.0136], ["N", 0.327, 0.9989, 0.0147], ["N", 0.1614, 0.1711, 0.0141], ["N", 0.3303, 0.5038, 0.0144], ["N", 0.496, 0.8379, 0.013], ["N", 0.4945, 0.3298, 0.0142], ["N", 0.6618, 0.6675, 0.0148], ["N", 0.8296, 0.0004, 0.0144], ["N", 0.6627, 0.1681, 0.0142], ["N", 0.8268, 0.501, 0.0137], ["N", 0.9929, 0.8327, 0.0136], ["N", 0.9972, 0.3347, 0.014], ["Ga", 0.166, 0.6663, 0.0567], ["Ga", 0.3328, 0.9997, 0.0573], ["Ga", 0.1661, 0.1679, 0.057], ["Ga", 0.3326, 0.5005, 0.057], ["Ga", 0.4993, 0.8339, 0.0565], ["Ga", 0.4998, 0.3327, 0.0571], ["Ga", 0.6668, 0.6669, 0.0573], ["Ga", 0.833, 1.0, 0.0573], ["Ga", 0.6658, 0.1667, 0.057], ["Ga", 0.8325, 0.5002, 0.0567], ["Ga", 0.9989, 0.8329, 0.0568], ["Ga", 0.0004, 0.3339, 0.0569], ["N", 0.0, 0.5, 0.0711], ["N", 0.1667, 0.8333, 0.0711], ["N", 0.0, 0.0, 0.0711], ["N", 0.1667, 0.3333, 0.0711], ["N", 0.3333, 0.6667, 0.0711], ["N", 0.3333, 0.1667, 0.0711], ["N", 0.5, 0.5, 0.0711], ["N", 0.6667, 0.8333, 0.0711], ["N", 0.5, 0.0, 0.0711], ["N", 0.6667, 0.3333, 0.0711], ["N", 0.8333, 0.6667, 0.0711], ["N", 0.8333, 0.1667, 0.0711], ["Ga", 0.0, 0.5, 0.1141], ["Ga", 0.1667, 0.8333, 0.1141], ["Ga", 0.0, 0.0, 0.1141], ["Ga", 0.1667, 0.3333, 0.1141], ["Ga", 0.3333, 0.6667, 0.1141], ["Ga", 0.3333, 0.1667, 0.1141], ["Ga", 0.5, 0.5, 0.1141], ["Ga", 0.6667, 0.8333, 0.1141], ["Ga", 0.5, 0.0, 0.1141], ["Ga", 0.6667, 0.3333, 0.1141], ["Ga", 0.8333, 0.6667, 0.1141], ["Ga", 0.8333, 0.1667, 0.1141], ["N", 0.1667, 0.6667, 0.1281], ["N", 0.3333, 1.0, 0.1281], ["N", 0.1667, 0.1667, 0.1281], ["N", 0.3333, 0.5, 0.1281], ["N", 0.5, 0.8333, 0.1281], ["N", 0.5, 0.3333, 0.1281], ["N", 0.6667, 0.6667, 0.1281], ["N", 0.8333, 1.0, 0.1281], ["N", 0.6667, 0.1667, 0.1281], ["N", 0.8333, 0.5, 0.1281], ["N", 0.0, 0.8333, 0.1281], ["N", 1.0, 0.3333, 0.1281], ["Ga", 0.1667, 0.6667, 0.1711], ["Ga", 0.3333, 1.0, 0.1711], ["Ga", 0.1667, 0.1667, 0.1711], ["Ga", 0.3333, 0.5, 0.1711], ["Ga", 0.5, 0.8333, 0.1711], ["Ga", 0.5, 0.3333, 0.1711], ["Ga", 0.6667, 0.6667, 0.1711], ["Ga", 0.8333, 1.0, 0.1711], ["Ga", 0.6667, 0.1667, 0.1711], ["Ga", 0.8333, 0.5, 0.1711], ["Ga", 0.0, 0.8333, 0.1711], ["Ga", 1.0, 0.3333, 0.1711], ["N", 0.0, 0.5, 0.1852], ["N", 0.1667, 0.8333, 0.1852], ["N", 0.0, 0.0, 0.1852], ["N", 0.1667, 0.3333, 0.1852], ["N", 0.3333, 0.6667, 0.1852], ["N", 0.3333, 0.1667, 0.1852], ["N", 0.5, 0.5, 0.1852], ["N", 0.6667, 0.8333, 0.1852], ["N", 0.5, 0.0, 0.1852], ["N", 0.6667, 0.3333, 0.1852], ["N", 0.8333, 0.6667, 0.1852], ["N", 0.8333, 0.1667, 0.1852], ["Ga", 0.0, 0.5, 0.2282], ["Ga", 0.1667, 0.8333, 0.2282], ["Ga", 0.0, 0.0, 0.2282], ["Ga", 0.1667, 0.3333, 0.2282], ["Ga", 0.3333, 0.6667, 0.2282], ["Ga", 0.3333, 0.1667, 0.2282], ["Ga", 0.5, 0.5, 0.2282], ["Ga", 0.6667, 0.8333, 0.2282], ["Ga", 0.5, 0.0, 0.2282], ["Ga", 0.6667, 0.3333, 0.2282], ["Ga", 0.8333, 0.6667, 0.2282], ["Ga", 0.8333, 0.1667, 0.2282], ["N", 0.1667, 0.6667, 0.2422], ["N", 0.3333, 1.0, 0.2422], ["N", 0.1667, 0.1667, 0.2422], ["N", 0.3333, 0.5, 0.2422], ["N", 0.5, 0.8333, 0.2422], ["N", 0.5, 0.3333, 0.2422], ["N", 0.6667, 0.6667, 0.2422], ["N", 0.8333, 1.0, 0.2422], ["N", 0.6667, 0.1667, 0.2422], ["N", 0.8333, 0.5, 0.2422], ["N", 0.0, 0.8333, 0.2422], ["N", 1.0, 0.3333, 0.2422], ["H", 0.3333, 1.0, 0.2646], ["H", 0.1667, 0.1667, 0.2646], ["H", 0.3333, 0.5, 0.2646], ["H", 0.5, 0.8333, 0.2646], ["H", 0.6667, 0.6667, 0.2646], ["H", 0.6667, 0.1667, 0.2646], ["H", 0.8333, 0.5, 0.2646], ["H", 0.0, 0.8333, 0.2646], ["H", 1.0, 0.3333, 0.2646], ["Zr", 0.8174, 0.3136, 0.9316], ["Sc", 0.9076, 0.7573, 0.8138], ["O", 0.2433, 0.6467, 0.8283], ["O", 0.7194, 0.3229, 0.7067], ["O", 0.8069, 0.095, 0.7934], ["O", 0.7499, 0.0759, 0.7082], ["O", 0.1573, 0.2799, 0.8587], ["O", 0.2336, 0.3107, 0.7569], ["O", 0.15, 0.8333, 0.9596], ["O", 0.7515, 0.7765, 0.8355], ["Zr", 0.8284, 0.0053, 0.9359], ["Zr", 0.3345, 0.8572, 0.9342], ["O", 0.2641, 0.8031, 0.8704], ["O", 0.181, 0.3808, 0.9592], ["O", 0.067, 0.348, 0.7984], ["O", 0.7114, 0.8903, 0.748], ["O", 0.0003, 0.0802, 0.9057], ["O", 0.1542, 0.6696, 0.9176], ["O", 0.6501, 0.3117, 0.654], ["Zr", 0.0521, 0.3462, 0.6845], ["O", 0.2305, 0.4769, 0.7107], ["Sc", 0.8621, 0.2998, 0.8114], ["O", 0.1019, 0.9662, 0.8616], ["O", 0.0192, 0.5354, 0.7699], ["O", 0.1992, 0.9228, 0.6994], ["O", 0.7787, 0.6861, 0.7811], ["Zr", 0.4198, 0.3427, 0.7513], ["O", 0.7616, 0.2865, 0.7699], ["O", 0.2023, 0.8639, 0.7613], ["Zr", 0.204, 0.5126, 0.9281], ["Zr", 0.4708, 0.2117, 0.9324], ["O", 0.7155, 0.8617, 0.6564], ["O", 0.0104, 0.4606, 0.6581], ["O", 0.2731, 0.9079, 0.8143], ["O", 0.7811, 0.1218, 0.9058], ["O", 0.7759, 0.1536, 0.848], ["Sc", 0.42, 0.4327, 0.8828], ["O", 0.3184, 0.0183, 0.9114], ["O", 0.361, 0.6855, 0.6582], ["O", 0.4319, 0.1682, 0.7747], ["Zr", 0.7294, 0.0966, 0.7528], ["O", 0.3504, 0.4587, 0.8033], ["O", 0.2134, 0.3658, 0.658], ["O", 0.8675, 0.6609, 0.8636], ["O", 0.3639, 0.802, 0.7168], ["Zr", 0.2036, 0.1094, 0.6894], ["O", 0.0233, 0.6681, 0.8206], ["O", 0.9643, 0.4898, 0.9593], ["Zr", 0.9558, 0.2254, 0.8753], ["O", 0.4474, 0.5873, 0.8509], ["O", 0.4962, 0.1194, 0.8517], ["O", 0.746, 0.8298, 0.9065], ["Zr", 0.3458, 0.862, 0.6775], ["O", 0.4229, 0.5943, 0.9116], ["O", 0.466, 0.4053, 0.7075], ["O", 0.5476, 0.6974, 0.7096], ["O", 0.3227, 0.688, 0.9588], ["Zr", 0.2148, 0.4529, 0.8316], ["Zr", 0.6637, 0.1566, 0.6785], ["Sc", 0.6127, 0.0677, 0.8778], ["O", 0.8216, 0.1617, 0.9608], ["O", 0.7312, 0.3673, 0.832], ["Sc", 0.2294, 0.0242, 0.7863], ["O", 0.9049, 0.0263, 0.8523], ["O", 0.5281, 0.5095, 0.656], ["O", 0.567, 0.7877, 0.7973], ["Zr", 0.4013, 0.5494, 0.6838], ["O", 0.5225, 0.5943, 0.7587], ["O", 0.9703, 0.3442, 0.7284], ["Zr", 0.7277, 0.7161, 0.7408], ["O", 0.0064, 0.3524, 0.9122], ["O", 0.5603, 0.8953, 0.8517], ["O", 0.6762, 0.8344, 0.96], ["O", 0.48, 0.0618, 0.6993], ["O", 0.8671, 0.4981, 0.9064], ["O", 0.2174, 0.5374, 0.8791], ["Zr", 0.867, 0.4575, 0.7381], ["Zr", 0.1491, 0.0521, 0.9269], ["O", 0.7402, 0.5495, 0.7237], ["Zr", 0.5521, 0.5998, 0.8062], ["Sc", 0.3681, 0.0004, 0.7357], ["Zr", 0.0002, 0.7551, 0.686], ["O", 0.8532, 0.1666, 0.6581], ["O", 0.8232, 0.6247, 0.6601], ["Zr", 0.6159, 0.645, 0.9347], ["O", 0.0325, 0.9593, 0.8011], ["O", 0.5195, 0.9874, 0.6521], ["Zr", 0.6485, 0.4529, 0.6838], ["O", 0.017, 0.9699, 0.6594], ["O", 0.3, 0.1454, 0.7295], ["Zr", 0.4052, 0.7235, 0.8736], ["O", 0.531, 0.4, 0.8507], ["O", 0.9969, 0.0165, 0.9597], ["O", 0.302, 0.1513, 0.9607], ["O", 0.3314, 0.1627, 0.6569], ["Zr", 0.9788, 0.6676, 0.9349], ["O", 0.0111, 0.8439, 0.9125], ["O", 0.2912, 0.6367, 0.7671], ["O", 0.6119, 0.5086, 0.9027], ["Zr", 0.7221, 0.4564, 0.8719], ["Zr", 0.179, 0.713, 0.7905], ["Zr", 0.8928, 0.8558, 0.8771], ["Zr", 0.1479, 0.4328, 0.7559], ["Zr", 0.717, 0.9416, 0.8242], ["O", 0.9924, 0.4014, 0.8494], ["Zr", 0.293, 0.9825, 0.8545], ["O", 0.2999, 0.1549, 0.8248], ["O", 0.6371, 0.2532, 0.902], ["O", 0.1559, 0.7843, 0.6543], ["Zr", 0.4843, 0.7677, 0.7475], ["O", 0.4856, 0.8828, 0.9057], ["O", 0.4701, 0.0262, 0.9589], ["Sc", 0.1, 0.1047, 0.8334], ["O", 0.8863, 0.8363, 0.7091], ["O", 0.5064, 0.4999, 0.9622], ["O", 0.0453, 0.1563, 0.6978], ["O", 0.3347, 0.2558, 0.9086], ["Sc", 0.0855, 0.6155, 0.8599], ["O", 0.6545, 0.3152, 0.9584], ["O", 0.5271, 0.9763, 0.7577], ["O", 0.5606, 0.4238, 0.789], ["Zr", 0.8507, 0.9794, 0.6853], ["O", 0.8109, 0.6613, 0.9575], ["O", 0.002, 0.6189, 0.7117], ["Zr", 0.5241, 0.2682, 0.8163]]}, "structure_after_r2scan": {"lattice_angstrom": [[9.567, 5.524, 0.0], [-9.567, 5.524, 0.0], [0.0, 0.0, 45.53]], "sites_fractional": [["Ga", 0.005, 0.4949, 0.6182], ["Ga", 0.1665, 0.8253, 0.6145], ["Ga", 0.0057, 0.9953, 0.618], ["Ga", 0.177, 0.3361, 0.6173], ["Ga", 0.3396, 0.6678, 0.6169], ["Ga", 0.3371, 0.1655, 0.6167], ["Ga", 0.5066, 0.5004, 0.6153], ["Ga", 0.6745, 0.8354, 0.6171], ["Ga", 0.5059, 0.9973, 0.6122], ["Ga", 0.6689, 0.3308, 0.6137], ["Ga", 0.8329, 0.6596, 0.6181], ["Ga", 0.8433, 0.1666, 0.6164], ["N", 0.1705, 0.6602, 0.602], ["N", 0.3348, 0.9968, 0.6021], ["N", 0.1693, 0.165, 0.6032], ["N", 0.3406, 0.5022, 0.6024], ["N", 0.5063, 0.8296, 0.6013], ["N", 0.5017, 0.3316, 0.6015], ["N", 0.6732, 0.6676, 0.6025], ["N", 0.8423, 0.0005, 0.6024], ["N", 0.6751, 0.1663, 0.6015], ["N", 0.8392, 0.4981, 0.6027], ["N", 0.9995, 0.827, 0.6029], ["N", 0.0083, 0.3319, 0.6023], ["Ga", 0.167, 0.6648, 0.5594], ["Ga", 0.3329, 0.9999, 0.5591], ["Ga", 0.1662, 0.1665, 0.56], ["Ga", 0.3339, 0.5004, 0.5595], ["Ga", 0.5008, 0.8315, 0.5589], ["Ga", 0.4995, 0.3331, 0.5589], ["Ga", 0.6681, 0.6674, 0.5596], ["Ga", 0.8348, 0.0003, 0.5597], ["Ga", 0.6688, 0.1671, 0.5587], ["Ga", 0.8353, 0.5009, 0.5597], ["Ga", 0.999, 0.8325, 0.5597], ["Ga", 0.0013, 0.3334, 0.5597], ["N", 0.0, 0.5, 0.5451], ["N", 0.1667, 0.8333, 0.5451], ["N", 0.0, 0.0, 0.5451], ["N", 0.1667, 0.3333, 0.5451], ["N", 0.3333, 0.6667, 0.5451], ["N", 0.3333, 0.1667, 0.5451], ["N", 0.5, 0.5, 0.5451], ["N", 0.6667, 0.8333, 0.5451], ["N", 0.5, 0.0, 0.5451], ["N", 0.6667, 0.3333, 0.5451], ["N", 0.8333, 0.6667, 0.5451], ["N", 0.8333, 0.1667, 0.5451], ["Ga", 0.0, 0.5, 0.5022], ["Ga", 0.1667, 0.8333, 0.5022], ["Ga", 0.0, 0.0, 0.5022], ["Ga", 0.1667, 0.3333, 0.5022], ["Ga", 0.3333, 0.6667, 0.5022], ["Ga", 0.3333, 0.1667, 0.5022], ["Ga", 0.5, 0.5, 0.5022], ["Ga", 0.6667, 0.8333, 0.5022], ["Ga", 0.5, 0.0, 0.5022], ["Ga", 0.6667, 0.3333, 0.5022], ["Ga", 0.8333, 0.6667, 0.5022], ["Ga", 0.8333, 0.1667, 0.5022], ["N", 0.1667, 0.6667, 0.4881], ["N", 0.3333, 1.0, 0.4881], ["N", 0.1667, 0.1667, 0.4881], ["N", 0.3333, 0.5, 0.4881], ["N", 0.5, 0.8333, 0.4881], ["N", 0.5, 0.3333, 0.4881], ["N", 0.6667, 0.6667, 0.4881], ["N", 0.8333, 1.0, 0.4881], ["N", 0.6667, 0.1667, 0.4881], ["N", 0.8333, 0.5, 0.4881], ["N", 0.0, 0.8333, 0.4881], ["N", 1.0, 0.3333, 0.4881], ["Ga", 0.1667, 0.6667, 0.4451], ["Ga", 0.3333, 1.0, 0.4451], ["Ga", 0.1667, 0.1667, 0.4451], ["Ga", 0.3333, 0.5, 0.4451], ["Ga", 0.5, 0.8333, 0.4451], ["Ga", 0.5, 0.3333, 0.4451], ["Ga", 0.6667, 0.6667, 0.4451], ["Ga", 0.8333, 1.0, 0.4451], ["Ga", 0.6667, 0.1667, 0.4451], ["Ga", 0.8333, 0.5, 0.4451], ["Ga", 0.0, 0.8333, 0.4451], ["Ga", 1.0, 0.3333, 0.4451], ["N", 0.0, 0.5, 0.4311], ["N", 0.1667, 0.8333, 0.4311], ["N", 0.0, 0.0, 0.4311], ["N", 0.1667, 0.3333, 0.4311], ["N", 0.3333, 0.6667, 0.4311], ["N", 0.3333, 0.1667, 0.4311], ["N", 0.5, 0.5, 0.4311], ["N", 0.6667, 0.8333, 0.4311], ["N", 0.5, 0.0, 0.4311], ["N", 0.6667, 0.3333, 0.4311], ["N", 0.8333, 0.6667, 0.4311], ["N", 0.8333, 0.1667, 0.4311], ["Ga", 0.0, 0.5, 0.3881], ["Ga", 0.1667, 0.8333, 0.3881], ["Ga", 0.0, 0.0, 0.3881], ["Ga", 0.1667, 0.3333, 0.3881], ["Ga", 0.3333, 0.6667, 0.3881], ["Ga", 0.3333, 0.1667, 0.3881], ["Ga", 0.5, 0.5, 0.3881], ["Ga", 0.6667, 0.8333, 0.3881], ["Ga", 0.5, 0.0, 0.3881], ["Ga", 0.6667, 0.3333, 0.3881], ["Ga", 0.8333, 0.6667, 0.3881], ["Ga", 0.8333, 0.1667, 0.3881], ["N", 0.1667, 0.6667, 0.374], ["N", 0.3333, 1.0, 0.374], ["N", 0.1667, 0.1667, 0.374], ["N", 0.3333, 0.5, 0.374], ["N", 0.5, 0.8333, 0.374], ["N", 0.5, 0.3333, 0.374], ["N", 0.6667, 0.6667, 0.374], ["N", 0.8333, 1.0, 0.374], ["N", 0.6667, 0.1667, 0.374], ["N", 0.8333, 0.5, 0.374], ["N", 0.0, 0.8333, 0.374], ["N", 1.0, 0.3333, 0.374], ["H", 0.3333, 1.0, 0.3516], ["H", 0.1667, 0.1667, 0.3516], ["H", 0.3333, 0.5, 0.3516], ["H", 0.5, 0.8333, 0.3516], ["H", 0.6667, 0.6667, 0.3516], ["H", 0.6667, 0.1667, 0.3516], ["H", 0.8333, 0.5, 0.3516], ["H", 0.0, 0.8333, 0.3516], ["H", 1.0, 0.3333, 0.3516], ["Ga", 0.9925, 0.4988, 0.0], ["Ga", 0.1606, 0.8345, 0.0006], ["Ga", 0.9968, 0.0029, 0.0007], ["Ga", 0.1653, 0.3402, 0.9981], ["Ga", 0.329, 0.6689, 0.9992], ["Ga", 0.3241, 0.1649, 0.001], ["Ga", 0.494, 0.4988, 0.0015], ["Ga", 0.6619, 0.8347, 0.001], ["Ga", 0.4952, 0.0069, 0.9993], ["Ga", 0.6616, 0.3342, 0.9995], ["Ga", 0.8236, 0.6668, 0.9991], ["Ga", 0.8298, 0.1689, 0.0017], ["N", 0.1604, 0.6663, 0.0137], ["N", 0.3268, 0.9999, 0.0147], ["N", 0.1615, 0.1717, 0.0139], ["N", 0.3304, 0.5044, 0.0143], ["N", 0.4957, 0.8384, 0.0131], ["N", 0.4942, 0.3306, 0.0141], ["N", 0.6616, 0.6682, 0.0147], ["N", 0.8297, 0.0014, 0.0144], ["N", 0.6625, 0.1687, 0.0142], ["N", 0.8264, 0.5014, 0.0138], ["N", 0.9927, 0.8334, 0.0137], ["N", 0.9974, 0.3355, 0.014], ["Ga", 0.1659, 0.6664, 0.0566], ["Ga", 0.3327, 0.9999, 0.0572], ["Ga", 0.1661, 0.168, 0.0568], ["Ga", 0.3326, 0.5006, 0.0569], ["Ga", 0.4991, 0.834, 0.0565], ["Ga", 0.4996, 0.3328, 0.057], ["Ga", 0.6666, 0.6669, 0.0572], ["Ga", 0.833, 0.0001, 0.0572], ["Ga", 0.6657, 0.1668, 0.057], ["Ga", 0.8323, 0.5002, 0.0567], ["Ga", 0.9988, 0.833, 0.0568], ["Ga", 0.0006, 0.334, 0.0568], ["N", 0.0, 0.5, 0.0711], ["N", 0.1667, 0.8333, 0.0711], ["N", 0.0, 0.0, 0.0711], ["N", 0.1667, 0.3333, 0.0711], ["N", 0.3333, 0.6667, 0.0711], ["N", 0.3333, 0.1667, 0.0711], ["N", 0.5, 0.5, 0.0711], ["N", 0.6667, 0.8333, 0.0711], ["N", 0.5, 0.0, 0.0711], ["N", 0.6667, 0.3333, 0.0711], ["N", 0.8333, 0.6667, 0.0711], ["N", 0.8333, 0.1667, 0.0711], ["Ga", 0.0, 0.5, 0.1141], ["Ga", 0.1667, 0.8333, 0.1141], ["Ga", 0.0, 0.0, 0.1141], ["Ga", 0.1667, 0.3333, 0.1141], ["Ga", 0.3333, 0.6667, 0.1141], ["Ga", 0.3333, 0.1667, 0.1141], ["Ga", 0.5, 0.5, 0.1141], ["Ga", 0.6667, 0.8333, 0.1141], ["Ga", 0.5, 0.0, 0.1141], ["Ga", 0.6667, 0.3333, 0.1141], ["Ga", 0.8333, 0.6667, 0.1141], ["Ga", 0.8333, 0.1667, 0.1141], ["N", 0.1667, 0.6667, 0.1281], ["N", 0.3333, 1.0, 0.1281], ["N", 0.1667, 0.1667, 0.1281], ["N", 0.3333, 0.5, 0.1281], ["N", 0.5, 0.8333, 0.1281], ["N", 0.5, 0.3333, 0.1281], ["N", 0.6667, 0.6667, 0.1281], ["N", 0.8333, 1.0, 0.1281], ["N", 0.6667, 0.1667, 0.1281], ["N", 0.8333, 0.5, 0.1281], ["N", 0.0, 0.8333, 0.1281], ["N", 1.0, 0.3333, 0.1281], ["Ga", 0.1667, 0.6667, 0.1711], ["Ga", 0.3333, 1.0, 0.1711], ["Ga", 0.1667, 0.1667, 0.1711], ["Ga", 0.3333, 0.5, 0.1711], ["Ga", 0.5, 0.8333, 0.1711], ["Ga", 0.5, 0.3333, 0.1711], ["Ga", 0.6667, 0.6667, 0.1711], ["Ga", 0.8333, 1.0, 0.1711], ["Ga", 0.6667, 0.1667, 0.1711], ["Ga", 0.8333, 0.5, 0.1711], ["Ga", 0.0, 0.8333, 0.1711], ["Ga", 1.0, 0.3333, 0.1711], ["N", 0.0, 0.5, 0.1852], ["N", 0.1667, 0.8333, 0.1852], ["N", 0.0, 0.0, 0.1852], ["N", 0.1667, 0.3333, 0.1852], ["N", 0.3333, 0.6667, 0.1852], ["N", 0.3333, 0.1667, 0.1852], ["N", 0.5, 0.5, 0.1852], ["N", 0.6667, 0.8333, 0.1852], ["N", 0.5, 0.0, 0.1852], ["N", 0.6667, 0.3333, 0.1852], ["N", 0.8333, 0.6667, 0.1852], ["N", 0.8333, 0.1667, 0.1852], ["Ga", 0.0, 0.5, 0.2282], ["Ga", 0.1667, 0.8333, 0.2282], ["Ga", 0.0, 0.0, 0.2282], ["Ga", 0.1667, 0.3333, 0.2282], ["Ga", 0.3333, 0.6667, 0.2282], ["Ga", 0.3333, 0.1667, 0.2282], ["Ga", 0.5, 0.5, 0.2282], ["Ga", 0.6667, 0.8333, 0.2282], ["Ga", 0.5, 0.0, 0.2282], ["Ga", 0.6667, 0.3333, 0.2282], ["Ga", 0.8333, 0.6667, 0.2282], ["Ga", 0.8333, 0.1667, 0.2282], ["N", 0.1667, 0.6667, 0.2422], ["N", 0.3333, 1.0, 0.2422], ["N", 0.1667, 0.1667, 0.2422], ["N", 0.3333, 0.5, 0.2422], ["N", 0.5, 0.8333, 0.2422], ["N", 0.5, 0.3333, 0.2422], ["N", 0.6667, 0.6667, 0.2422], ["N", 0.8333, 1.0, 0.2422], ["N", 0.6667, 0.1667, 0.2422], ["N", 0.8333, 0.5, 0.2422], ["N", 0.0, 0.8333, 0.2422], ["N", 1.0, 0.3333, 0.2422], ["H", 0.3333, 1.0, 0.2646], ["H", 0.1667, 0.1667, 0.2646], ["H", 0.3333, 0.5, 0.2646], ["H", 0.5, 0.8333, 0.2646], ["H", 0.6667, 0.6667, 0.2646], ["H", 0.6667, 0.1667, 0.2646], ["H", 0.8333, 0.5, 0.2646], ["H", 0.0, 0.8333, 0.2646], ["H", 1.0, 0.3333, 0.2646], ["Zr", 0.8168, 0.3157, 0.9316], ["Sc", 0.9042, 0.7533, 0.8142], ["O", 0.243, 0.649, 0.8285], ["O", 0.7134, 0.3249, 0.707], ["O", 0.8042, 0.0967, 0.7938], ["O", 0.7474, 0.0782, 0.708], ["O", 0.1542, 0.2822, 0.8584], ["O", 0.232, 0.3195, 0.7559], ["O", 0.1498, 0.8347, 0.9598], ["O", 0.7494, 0.7747, 0.8358], ["Zr", 0.8287, 0.0085, 0.936], ["Zr", 0.3333, 0.8592, 0.9344], ["O", 0.2601, 0.8034, 0.8707], ["O", 0.181, 0.3831, 0.9591], ["O", 0.0658, 0.3576, 0.7978], ["O", 0.7114, 0.8945, 0.7481], ["O", 0.0007, 0.0852, 0.9062], ["O", 0.1535, 0.6715, 0.9179], ["O", 0.6502, 0.3155, 0.654], ["Zr", 0.048, 0.3482, 0.684], ["O", 0.2261, 0.4814, 0.71], ["Sc", 0.8601, 0.3012, 0.8117], ["O", 0.1026, 0.9702, 0.8637], ["O", 0.0218, 0.5447, 0.7681], ["O", 0.1954, 0.9277, 0.6998], ["O", 0.7818, 0.6892, 0.7807], ["Zr", 0.4175, 0.3492, 0.7517], ["O", 0.7638, 0.2908, 0.77], ["O", 0.2025, 0.8684, 0.7619], ["Zr", 0.2025, 0.5152, 0.928], ["Zr", 0.4702, 0.2147, 0.932], ["O", 0.7117, 0.8638, 0.6563], ["O", 0.0073, 0.4631, 0.6576], ["O", 0.2681, 0.9073, 0.8156], ["O", 0.7798, 0.1246, 0.9062], ["O", 0.7763, 0.1549, 0.8483], ["Sc", 0.4218, 0.4386, 0.8826], ["O", 0.3171, 0.0206, 0.9113], ["O", 0.3599, 0.6887, 0.6582], ["O", 0.4253, 0.1698, 0.7756], ["Zr", 0.7304, 0.1003, 0.7529], ["O", 0.3491, 0.4534, 0.8039], ["O", 0.2099, 0.3667, 0.6579], ["O", 0.8707, 0.6617, 0.8632], ["O", 0.3602, 0.8038, 0.7173], ["Zr", 0.2027, 0.1158, 0.6893], ["O", 0.0198, 0.6631, 0.8199], ["O", 0.9643, 0.4909, 0.9595], ["Zr", 0.9552, 0.2277, 0.8757], ["O", 0.4451, 0.5897, 0.8508], ["O", 0.4957, 0.1213, 0.8519], ["O", 0.7473, 0.8334, 0.9066], ["Zr", 0.3435, 0.8648, 0.6781], ["O", 0.4234, 0.5978, 0.9114], ["O", 0.4662, 0.4136, 0.7077], ["O", 0.5445, 0.7022, 0.7101], ["O", 0.3231, 0.6904, 0.9588], ["Zr", 0.2132, 0.4548, 0.8313], ["Zr", 0.6606, 0.1589, 0.6789], ["Sc", 0.6131, 0.0698, 0.8776], ["O", 0.8228, 0.1649, 0.961], ["O", 0.7284, 0.367, 0.8324], ["Sc", 0.2262, 0.0237, 0.7879], ["O", 0.9031, 0.0254, 0.8528], ["O", 0.5248, 0.5119, 0.656], ["O", 0.5672, 0.789, 0.7977], ["Zr", 0.3999, 0.5538, 0.6841], ["O", 0.5224, 0.5979, 0.7592], ["O", 0.9657, 0.3471, 0.7277], ["Zr", 0.7255, 0.7193, 0.7411], ["O", 0.0056, 0.3551, 0.9122], ["O", 0.5594, 0.8973, 0.8516], ["O", 0.6759, 0.8368, 0.9601], ["O", 0.4773, 0.0629, 0.6996], ["O", 0.8669, 0.5007, 0.9066], ["O", 0.2163, 0.5397, 0.8793], ["Zr", 0.863, 0.4617, 0.7378], ["Zr", 0.1479, 0.0534, 0.9268], ["O", 0.7387, 0.5539, 0.7233], ["Zr", 0.5487, 0.5995, 0.8069], ["Sc", 0.3666, 0.0073, 0.7361], ["Zr", 0.9977, 0.7595, 0.686], ["O", 0.8504, 0.1694, 0.6579], ["O", 0.8216, 0.6288, 0.6596], ["Zr", 0.6147, 0.6489, 0.9347], ["O", 0.0302, 0.958, 0.803], ["O", 0.516, 0.9908, 0.6522], ["Zr", 0.6472, 0.4571, 0.6836], ["O", 0.0138, 0.9734, 0.6592], ["O", 0.3054, 0.1553, 0.7287], ["Zr", 0.4028, 0.7264, 0.8733], ["O", 0.533, 0.4072, 0.8504], ["O", 0.9956, 0.0165, 0.9597], ["O", 0.3022, 0.1531, 0.9605], ["O", 0.3286, 0.164, 0.6566], ["Zr", 0.9778, 0.6692, 0.9352], ["O", 0.008, 0.8438, 0.913], ["O", 0.2922, 0.6403, 0.7676], ["O", 0.6139, 0.5152, 0.9024], ["Zr", 0.7213, 0.4575, 0.8721], ["Zr", 0.1796, 0.7161, 0.7907], ["Zr", 0.8907, 0.8546, 0.8771], ["Zr", 0.1438, 0.4395, 0.7548], ["Zr", 0.7166, 0.942, 0.8244], ["O", 0.991, 0.4032, 0.8496], ["Zr", 0.2927, 0.9855, 0.8559], ["O", 0.2983, 0.1557, 0.8261], ["O", 0.6371, 0.2563, 0.902], ["O", 0.1549, 0.7898, 0.6544], ["Zr", 0.4834, 0.7723, 0.7479], ["O", 0.483, 0.8857, 0.9055], ["O", 0.4695, 0.0255, 0.9591], ["Sc", 0.0991, 0.1045, 0.8348], ["O", 0.8823, 0.8387, 0.7089], ["O", 0.5061, 0.5019, 0.9619], ["O", 0.042, 0.1586, 0.6977], ["O", 0.3384, 0.26, 0.9083], ["Sc", 0.082, 0.6162, 0.8597], ["O", 0.6531, 0.3158, 0.9585], ["O", 0.5277, 0.9815, 0.7575], ["O", 0.562, 0.4272, 0.789], ["Zr", 0.8475, 0.9812, 0.6853], ["O", 0.8111, 0.6628, 0.9578], ["O", 0.9976, 0.6191, 0.7104], ["Zr", 0.5211, 0.2713, 0.8166]]}, "definitions": "The barrier for holes is the channel's valence edge less the insulator's, and that for electrons is the insulator's conduction edge less the channel's. By our own rule, the glass's valence edge passes over one filled level for every 20 anions, which in oxides usually puts it 0.2 to 0.7 eV under the highest, and with nitrogen can put it further. Its conduction edge passes over up to as many empty levels that are spread over fewer than ten atoms.", "run_times": ["r²SCAN and HSE06 on the channel's crystal (4 atoms): 11 s on 16 vCPUs (Intel Xeon).", "melt, quench and vibrations of the glass with PET-MAD, 6 runs (87 atoms): 1,671 to 1,768 s each on 4 vCPUs (AMD EPYC).", "r²SCAN relaxation of the glass in the DFT code, 6 runs (87 atoms): 64 to 250 s each on 16 vCPUs (AMD EPYC, Intel Xeon).", "levels of the glass in the DFT code, once with HSE06 and twice with dielectric-dependent PBE0, 6 runs (87 atoms): 143 to 413 s each on 16 vCPUs (AMD EPYC).", "melt and quench of the insulator on the channel with PET-MAD, 10 runs (293 atoms): 1,085 to 1,841 s each on 16 vCPUs (AMD EPYC, Intel Xeon).", "r²SCAN relaxation of the stack in the DFT code, 10 runs (383 atoms): 348 to 1,406 s each on 16 vCPUs (AMD EPYC, Intel Xeon)."]}